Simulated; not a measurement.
{"formula": "CaLaAuTe3", "space_group": "C2/m", "property": "Mössbauer parameters", "of": {"nucleus": "197Au"}, "method": {"name": "r²SCAN+rVV10", "program": "dft", "known_error": "Those of linear gold(I) were 11 to 38% too small, and those of square-planar gold(III) up to 1.9 mm/s off, most of all where the measured one is near zero."}, "notes": ["Spin–orbit coupling is left out, which can move the gradients at and beside Au and Te. In our tests it moved some heavy elements' by next to nothing, and Bi's in Bi₂Se₃ by over half.", "Where the asymmetry is near 1, the signs and Vzz's axis say little.", "The remaining notes are on the crystal's structure and ground state.", "The ground state's two gaps alone don't show whether spin–orbit coupling has inverted the bands.", "Without spin–orbit coupling, a narrow gap in r²SCAN+rVV10 of a compound of Sb, Te, Hg or Tl can be too wide as well as too narrow."], "values": {"sites": {"Au": {"isomer_shift_mm_per_s": null, "quadrupole_splitting_mm_per_s": 1.13, "Vzz_1e21_V_per_m2": 9.45, "asymmetry": 0.89, "Vzz_axis": "along b"}}}, "structure": {"cell": {"a": 20.65, "b": 4.329, "c": 8.707, "beta": 102.58}, "sites": [["Ca", "4i", 0.1141, 0, 0.5655], ["La", "4i", 0.1607, 0, 0.0903], ["Au", "4i", 0.4476, 0, 0.7852], ["Te", "2a", 0, 0, 0], ["Te", "2d", 0, 0.5, 0.5], ["Te", "4i", 0.3189, 0, 0.6322], ["Te", "4i", 0.3246, 0, 0.1679]], "relaxed_in": "r²SCAN+rVV10", "starting_structure": "a calculated one from the Open Quantum Materials Database"}, "ground_state": {"method": "r²SCAN+rVV10", "program": "dft", "energy_above_hull_meV_per_atom": 133, "magnetic_order": "none"}, "notes_on_the_results": {"notes": ["The parameters are for atoms at rest. Velocities are for the γ ray of 77.3 keV. The splitting has the sign of eQVzz, for the ground level's tabulated quadrupole moment Q of +547 mb (Stone, IAEA, INDC(NDS)-0833, 2021).", "At Au the isomer shift comes out as +0.14 mm/s.", "By Löwdin's projections in the DFT code, Au's d orbitals hold 9.76 electrons, and dxy + dx²−y² − (dxz + dyz)/2 − dz² is −0.01, with z along the axis of Vzz. These counts move charge from anions to cations, so they compare only between sites with like neighbours, and to about 0.03 electron. A positive imbalance makes Vzz more positive, but uneven p orbitals, which aren't counted, often outweigh it.", "The isomer shift is against a source in Pt, from the density at the nucleus by a straight line that is fitted to the measured shifts of 12 sites. It misses those by nearly a fifth of their range, so the shift isn't given as a value."]}, "run_times": {"this_property": ["r²SCAN+rVV10 single point with electric field gradients (12 atoms, 120 k-points): 82 s on 4 vCPUs (Intel Xeon).", "r²SCAN+rVV10 single point (12 atoms, 120 k-points): 24 s on 16 vCPUs (Intel Xeon).", "Together these used 12 vCPU-minutes."]}}